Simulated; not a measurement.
{"property": "XPS core-level shifts at a defect", "host": "wurtzite GaN", "formula": "GaN", "space_group": "P6_3mc", "defect": "Al on a site of Ga next to a vacancy of Ga", "symbol": "Al_Ga–v_Ga(-3)", "charge": -3, "series": ["Core-level shifts of Al in wurtzite GaN", "Core-level shifts of the host's atoms around a guest on a site of Ga next to a vacancy of Ga in wurtzite GaN"], "method": "Every value is calculated by DFT, and not measured, in the plane-wave PAW program VASP 6.6.1. The cell has 156 sites, on a lattice from r²SCAN in our DFT code, with one mean-value k-point, a cutoff of 410 eV, a finer grid for the density than usual and the PAW files Al_GW, Ga_d_GW and N. The start is the lowest state of this charge in an earlier search of many sites, shapes and spins, in r²SCAN and HSE06. Its relaxation is in the meta-GGA r²SCAN, as a closed shell. That state's bonds, charges and core levels are used to choose at most three atoms, within 5.5 Å of the defect. On that structure, r²SCAN, the screened hybrid HSE06 and the GGA PBEsol give each one's binding energy as the difference of two total energies (ΔSCF), without and with a whole core hole. Its electron leaves the cell, the valence electrons relax, and the atoms and the other core electrons are held. The hole has no spin, and there is no spin–orbit coupling. Such an energy holds a constant of the PAW file, so only its shift is given, from a reference in the same supercell. Our own code aligns each cell with the perfect one by its far atoms' core levels, and takes out the potential of a charged defect's images, as Kumagai and Oba's point charges (Phys. Rev. B 89, 195205) in the crystal's calculated static permittivity. Bader charges are from critic2, with the smooth valence density summed in the whole density's basins, so they can differ from all-electron ones. The warm-ups start from neutral atoms' density, which in a charged cell draws a harmless warning from VASP's mixer (BRMIX).", "definitions": "A positive shift is to a higher binding energy. It's that between two peaks of one sample, with one Fermi level, in the limit of few defects. A defect that moves the Fermi level also moves all the peaks together, which isn't counted. A charged defect's own potential is counted, with no screening by free carriers or by a nearby defect of the other sign. The initial-state part is from the Kohn–Sham core level in the ground state, and the screening part is the rest, which is negative where the electrons screen the hole better than at the reference. The final state is the one that an SCF with a closed shell reached, and there are no satellites, widths or intensities. Few atoms lie beside a dilute defect, so a shift doesn't show that its peak could be seen. A small v is a vacancy.", "lab_check": "This method missed its lab check, whose mark was a mean miss of 25%. On 36 shifts of a host's atom with one or two known bonds changed, r²SCAN's mean miss was 0.63 eV, or 56% of the measured shifts' mean size (59% in HSE06 and 52% in PBEsol). Of the 34 that were measured at 0.3 eV or more, it gave 33 the right sign and 1 almost no shift, but it gave the smaller shift of Si–H in silicon the wrong sign. All are lines of O, C, Si, Ge or As, so no metal's line was checked, and none was measured at a lone defect in a bulk crystal. They are of the same bond at a surface, at an interface or in a film, where its strain, screening and charge differ. Our shift was too large in 13 of the 14 where our defect was charged (mostly O–H), and too small in 15 of the 22 where it was neutral. On 6 shifts between two forms of a guest, mostly in heavily doped or implanted samples, r²SCAN's mean miss was 2.55 eV (89%), with every sign right. Most of that miss is from two shifts in SiO₂ between forms of opposite charge, which it made about 2.5 times too large.", "known_error": "In our tests in r²SCAN, a cell about twice as large moved 35 shifts at 16 charged defects by a mean 0.02 eV (1.5% of their mean size) and at most 0.08, and 12 shifts at 6 neutral ones by a mean 0.04 eV (6%) and at most 0.15, at a deep defect in silicon. A cutoff of 600 eV with harder PAW files for the light elements moved 20 shifts by a mean 0.01 eV (0.7%). Like atoms' core levels in the perfect cells differ by up to 0.04 eV, and mostly by under 0.01, so a shift of under 0.1 eV means little. Searching 61 defects again, with three times the random moves, found a lower state at 7 of their 183 stable charges (4%).", "notes": ["In our tests on a few gas molecules, the frozen core of this PAW file for Al put two Al 2p shifts a mean 0.15 eV (12%) off all-electron ΔSCF's in PySCF."], "lines": [{"line": "Al 2p", "atom": "Al1", "which": "the defect's own Al", "neighbours_in_r²SCAN": "4 N at 1.79 to 1.93 Å", "Bader_charge_in_r²SCAN_e": 2.41, "against": "the line of Al_Ga(0) in the same crystal", "shift_eV": {"r²SCAN": -1.53, "HSE06": -1.55, "PBEsol": -1.49}, "agreement_between_methods": "The three methods agree on the sign. They span 0.06 eV, or 4% of their mean size.", "parts_in_r²SCAN_eV": {"initial_state": -1.53, "screening": 0.0}, "alignment_and_images_included_in_r²SCAN_eV": -1.07, "reference_sites_in_r²SCAN": [{"neighbours": "4 N at 1.89 to 1.90 Å", "Bader_charge_e": 2.41}]}, {"line": "N 1s", "atom": "N2", "which": "the N whose bonds the defect changes most, or one of several such, which is on or near a site of its own, 1.8 Å from the nearest part of the defect", "neighbours_in_r²SCAN": "1 Al at 1.79 Å and 2 Ga at 1.85 Å", "Bader_charge_in_r²SCAN_e": -1.82, "against": "the line of N in the perfect crystal", "shift_eV": {"r²SCAN": -2.73, "HSE06": -2.81, "PBEsol": -2.68}, "agreement_between_methods": "The three methods agree on the sign. They span 0.13 eV, or 5% of their mean size.", "parts_in_r²SCAN_eV": {"initial_state": -2.93, "screening": 0.2}, "alignment_and_images_included_in_r²SCAN_eV": -1.08, "reference_sites_in_r²SCAN": [{"neighbours": "4 Ga at 1.95 Å", "Bader_charge_e": -1.61}]}, {"line": "Ga 2p", "atom": "Ga9", "which": "of the Ga at and around the defect, the one with the largest initial-state shift, which is on or near a site of its own, 3.1 Å from the nearest part of the defect", "neighbours_in_r²SCAN": "4 N at 1.85 to 1.99 Å", "Bader_charge_in_r²SCAN_e": 1.61, "against": "the line of Ga in the perfect crystal", "shift_eV": {"r²SCAN": -1.42, "HSE06": -1.44, "PBEsol": -1.38}, "agreement_between_methods": "The three methods agree on the sign. They span 0.06 eV, or 4% of their mean size.", "parts_in_r²SCAN_eV": {"initial_state": -1.43, "screening": 0.01}, "alignment_and_images_included_in_r²SCAN_eV": -1.05, "reference_sites_in_r²SCAN": [{"neighbours": "4 N at 1.95 Å", "Bader_charge_e": 1.61}]}], "structure_in_r²SCAN": {"shape": "One Al lies on a 4-fold site of Ga, with 4 N at 1.79 to 1.93 Å. A 4-fold site of Ga is empty, 3.16 Å from the Al.", "largest_force_eV_per_Å": 0.03, "nearest_and_most_shifted_atoms": {"columns": "atom, x, y and z (Å from the defect's middle), Bader charge (e), and initial-state shift (eV; Al 2p, Ga 2p and N 1s) from its own site in the perfect crystal, or for one of the defect's own atoms from its reference", "rows": ["Al1 -0.798 -1.364 -0.008 +2.41 -1.53", "N2 -0.965 0.292 -0.672 -1.82 -2.93", "N3 0.748 -2.296 -0.616 -1.81 -1.23", "N4 -0.801 -1.408 1.902 -1.80 -1.23", "N5 -2.353 -2.332 -0.602 -1.79 -1.20", "N6 0.802 3.375 -0.683 -1.58 -2.53", "N7 2.544 0.361 -0.683 -1.58 -2.58", "N8 0.796 1.363 2.162 -1.59 -2.53", "Ga9 -0.781 0.451 -2.508 +1.61 -1.43", "Ga10 -2.330 1.338 -0.005 +1.61 -1.42", "Ga11 -0.765 0.453 2.546 +1.61 -1.37", "Ga12 2.378 0.455 -2.523 +1.61 -1.39", "Ga13 0.802 3.187 -2.525 +1.61 -1.36", "Ga14 2.359 0.462 2.560 +1.61 -1.37", "Ga15 0.795 3.167 2.561 +1.61 -1.34", "Ga16 2.362 -1.344 0.000 +1.61 -1.39"]}, "references": {"Al_Ga(0)": "One Al lies on a 4-fold site of Ga, with 4 N at 1.89 to 1.90 Å."}, "primitive_cell_Å": ["3.1839 0.0000 0.0000", "-1.5920 2.7574 0.0000", "0.0000 0.0000 5.1846"], "supercell_matrix": [[3, -1, 1], [-2, -3, 2], [1, -2, -2]], "nearest_image_Å": 12.6}, "run_times": ["r²SCAN relaxation in VASP, with core levels and a triplet's single point, 2 runs (155 to 156 atoms): 1,264 to 2,522 s each on 16 vCPUs (AMD EPYC).", "r²SCAN relaxation of the perfect cell in VASP, with core levels (156 atoms): 701 s on 16 vCPUs (AMD EPYC).", "r²SCAN single point in VASP, and its Bader charges in critic2, 3 runs (155 to 156 atoms): 605 to 822 s each on 16 vCPUs (AMD EPYC).", "r²SCAN single points without a core hole and with each, in VASP, from a semilocal warm-up, 4 runs (155 to 156 atoms): 733 to 1,733 s each on 16 vCPUs (AMD EPYC).", "HSE06 single point without a core hole, in VASP, from a semilocal warm-up, 3 runs (155 to 156 atoms): 2,355 to 3,015 s each on 16 vCPUs (AMD EPYC, Intel Xeon).", "HSE06 single point with a core hole, in VASP, from a semilocal warm-up, 6 runs (155 to 156 atoms): 1,786 to 2,897 s each on 16 vCPUs (AMD EPYC, Intel Xeon).", "PBEsol single points without a core hole and with each, in VASP, from a semilocal warm-up, 4 runs (155 to 156 atoms): 486 to 1,029 s each on 16 vCPUs (AMD EPYC).", "PBEsol single point without a core hole, in VASP, from a semilocal warm-up (156 atoms): 181 s on 16 vCPUs (Intel Xeon)."]}